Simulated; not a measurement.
{"formula": "CuGa3As2Se2", "space_group": "P-4m2", "property": "infrared spectrum", "method": {"name": "r²SCAN, from the harmonic vibrations at Γ and the Born charges", "program": "dft", "known_error": "In our tests of r²SCAN on 200 measured infrared and Raman lines of 41 crystals, half of the frequencies were within 1.6% and nine in ten within 7%, soft ones worst, but no intensity was compared with a measurement."}, "notes": ["By symmetry, the optical modes are 3A1, seen in Raman spectra alone; and 4B2 + 7E, seen in both Raman and infrared spectra.", "The lines are at their harmonic, transverse frequencies. Stability away from Γ wasn't calculated. Only some are described one by one, mostly the strongest. Intensities are areas, averaged over directions and for a mole of the formula as it's written. A relative one has the largest as 100, and is null where symmetry forbids the line. Brackets give the direction of the field that is absorbed. Only the main shares of the kinetic energy are given. A line with no motion named may still stretch bonds.", "The remaining notes are on the crystal's structure and ground state.", "r²SCAN puts Cu's and Ag's filled d levels too high, so such a compound's gap is typically 0.6 to 1.1 eV too narrow, and can close."], "caution": "Some of these results are doubtful; see the notes after them.", "values": {"infrared_active_lines": 11, "strongest_line_cm-1": null}, "structure": {"cell": {"a": 3.976, "c": 11.281}, "sites": [["Cu", "1a", 0, 0, 0], ["Ga", "1d", 0, 0, 0.5], ["Ga", "2f", 0.5, 0.5, 0.2484], ["As", "2g", 0, 0.5, 0.3737], ["Se", "2g", 0, 0.5, 0.8801]], "relaxed_in": "r²SCAN", "starting_structure": "a calculated one, made by putting other elements into a structure from the Materials Project or the Crystallography Open Database and relaxing it with the learned potential PET-OMat"}, "ground_state": {"method": "r²SCAN", "program": "dft", "energy_above_hull_meV_per_atom": 9, "magnetic_order": "none"}, "notes_on_the_results": {"notes": ["In r²SCAN the least direct gap is only 0.30 eV, which is too small for us to rely on the response to a field. So the spectrum's numbers are only as calculated, and none but the number of lines counts as a value.", "Of the other modes, the infrared spectrum allows those at 67, 79, 119 and 255 cm⁻¹, and forbids those at 119 and 211 cm⁻¹.", "The Born charges, as means over directions and each element's atoms, are 1.05 for Cu, 2.28 for Ga, −2.05 for As and −1.90 for Se.", "The highest longitudinal wave lies at 285 cm⁻¹."]}, "run_times": {"this_property": ["r²SCAN DFPT Γ-point phonons, permittivity and Born charges with their ground state (8 atoms, 200 k-points, 480-point k-mesh for the field's response in a reduced basis): 10 min on 16 vCPUs (AMD EPYC)."]}}